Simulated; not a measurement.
{"formula": "C8H7F3O6PbS", "space_group": "P-1", "property": "orbital make-up of the electronic states", "method": {"name": "r²SCAN+rVV10, with Löwdin's projections of the states", "program": "our DFT code", "known_error": "In our tests on 61 crystals, our DFT code and VASP agreed within 0.05 eV on a centre and 1 point on a share nine times in ten, but another choice of orbitals often changes a share by 10 to 60% of itself, and typically moves a centre by 0.1 eV, or by 0.3 for an early metal's d and 0.7 for a metal's p."}, "notes": ["Our DFT code projects the states on free atoms' orbitals, made orthogonal by Löwdin's method, and our own script averages over energy, so counts and shares are approximate.", "A shell's centre is the mean energy of the middle 80% of its filled states, over all its element's atoms, and its marks are the means around their 10% and 90% points. Its count includes its share of the bonds, so a formally empty shell has one too.", "Energies are from the valence-band top, and states are counted down to −12 eV, or −17 for Pb 6s. A shell may have gaps between its marks, so its centre is a mean and needn't be a level. Weight in a distant band can pull a mark far out, and the centre too.", "The shares of the highest filled and the lowest empty state are means over any states that are degenerate with them. Those within 0.3 eV can differ, since a flatter band nearby can outweigh that state.", "The rest of the states lies in shells that aren't named, such as most elements' outer s, or in no orbital, as between the atoms.", "These states are calculated without spin–orbit coupling, which would split Pb 6p.", "The remaining notes are on the crystal's structure and ground state.", "In a crystal of molecules, the gap in r²SCAN+rVV10 was typically 35 to 45% narrower than by G₀W₀ in our tests."], "caution": "Some of these results are doubtful; see the notes after them.", "structure": {"cell": {"a": 7.513, "b": 7.965, "c": 9.864, "alpha": 84.66, "beta": 77.45, "gamma": 88.81}, "sites": [["Pb", "2i", 0.2267, 0.092, 0.0414], ["H", "2i", 0.0565, 1.0012, 0.6188], ["H", "2i", 0.1912, 0.8651, 0.4222], ["H", "2i", 0.3714, 0.4052, 0.9102], ["H", "2i", 0.3633, 0.3795, 0.4541], ["H", "2i", 0.3758, 0.2899, 0.2373], ["H", "2i", 0.4519, 0.6952, 0.3869], ["H", "2i", 0.5243, 0.2803, 0.851], ["C", "2i", -0.0153, 0.5438, 0.2772], ["C", "2i", 0.1806, 0.9312, 0.6246], ["C", "2i", 0.2325, 0.9429, 0.7522], ["C", "2i", 0.2607, 0.8499, 0.5083], ["C", "2i", 0.4017, 0.8747, 0.7871], ["C", "2i", 0.4147, 0.7482, 0.4865], ["C", "2i", 0.48, 0.2379, 0.29], ["C", "2i", 0.4739, 0.2931, 0.42], ["O", "2i", 0.0412, 0.6958, 0.0231], ["O", "2i", 0.1267, 0.0222, 0.8457], ["O", "2i", 0.2372, 0.768, 0.1782], ["O", "2i", 0.2718, 0.4963, 0.081], ["O", "2i", 0.3936, 0.3029, 0.8622], ["O", "2i", 0.4367, 0.9173, 0.9016], ["S", "2i", 0.1496, 0.6353, 0.1219], ["F", "2i", 0.1346, 0.5538, 0.7594], ["F", "2i", 0.1052, 0.3348, 0.6515], ["F", "2i", 0.0741, 0.4501, 0.3614]], "relaxed_in": "r²SCAN+rVV10", "starting_structure": "a measured one from the Crystallography Open Database"}, "values": {"filled_shells": {"Pb 6s": {"electrons_per_atom": 1.9, "centre_eV": -5.65, "lower_mark_eV": -8.9, "upper_mark_eV": -1.3}, "Pb 6p": {"electrons_per_atom": 0.9, "centre_eV": -4.05, "lower_mark_eV": -8.1, "upper_mark_eV": -1.0}, "H 1s": {"electrons_per_atom": 0.6, "centre_eV": -6.06, "lower_mark_eV": -10.0, "upper_mark_eV": -3.5}, "C 2p": {"electrons_per_atom": 2.6, "centre_eV": -5.55, "lower_mark_eV": -10.6, "upper_mark_eV": -1.4}, "O 2p": {"electrons_per_atom": 4.8, "centre_eV": -4.1, "lower_mark_eV": -8.0, "upper_mark_eV": -1.6}, "S 3p": {"electrons_per_atom": 1.4, "centre_eV": -7.12, "lower_mark_eV": -10.4, "upper_mark_eV": -5.1}, "F 2p": {"electrons_per_atom": 5.1, "centre_eV": -6.7, "lower_mark_eV": -10.2, "upper_mark_eV": -4.7}}, "shares_within_0.3_eV_of_the_valence_band_top_percent": {"C 2p": 61, "O 2p": 35, "Pb 6p": 1, "Pb 6s": 1, "the rest": 2}, "shares_within_0.3_eV_of_the_conduction_band_bottom_percent": {"C 2p": 83, "O 2p": 11, "Pb 6p": 2, "the rest": 4}, "shares_of_the_highest_filled_state_percent": {"C 2p": 64, "O 2p": 34, "Pb 6p": 1, "the rest": 1}, "shares_of_the_lowest_empty_state_percent": {"C 2p": 80, "O 2p": 11, "Pb 6p": 3, "the rest": 5}}, "ground_state": {"method": "r²SCAN+rVV10", "program": "our DFT code", "energy_above_hull_meV_per_atom": 268, "magnetic_order": "none"}, "notes_on_the_results": {"notes": ["What a shell has below the lowest energy that is counted, as in the 2s bands of N, O and F, is left out, so its count can be short. That limit may run through a band here, so the marks and centres of C 2p, S 3p and F 2p may depend on it.", "The remaining notes are on the crystal's structure and ground state.", "Its volume ends 6% smaller than in the measured structure from which it began. The calculation leaves out thermal and zero-point expansion."]}, "run_times": {"this_property": ["Our DFT code, r²SCAN+rVV10 single point with density of states (52 atoms, 48 k-points, 336-point k-mesh for the density of states): 4.4 min on 16 vCPUs (Intel Xeon)."]}}